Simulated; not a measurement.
{"formula": "La2GeP", "space_group": "Cmcm", "property": "orbital make-up of the electronic states", "method": {"name": "r²SCAN+rVV10, with Löwdin's projections of the states", "program": "our DFT code", "known_error": "In our tests on 61 crystals, our DFT code and VASP agreed within 0.05 eV on a centre and 1 point on a share nine times in ten, but another choice of orbitals often changes a share by 10 to 60% of itself, and typically moves a centre by 0.1 eV, or by 0.3 for an early metal's d and 0.7 for a metal's p."}, "notes": ["Our DFT code projects the states on free atoms' orbitals, made orthogonal by Löwdin's method, and our own script averages over energy, so counts and shares are approximate.", "A shell's centre is the mean energy of the middle 80% of its filled states, over all its element's atoms, and its marks are the means around their 10% and 90% points. Its count includes its share of the bonds, so a formally empty shell has one too.", "Energies are from the Fermi level, and states are counted down to −12 eV, or −17 for La 5d, Ge 4s, Ge 4p and P 3p. A shell may have gaps between its marks, so its centre is a mean and needn't be a level. Weight in a distant band can pull a mark far out, and the centre too.", "Densities of states are of both spins, and are converged to about 5%, except beside narrow peaks and in dips. Those at the Fermi level are averaged over about 0.1 eV, so beside a steep edge they take in its tail.", "The rest of the states lies in shells that aren't named, such as most elements' outer s, or in no orbital, as between the atoms. Most metals' empty p shells aren't projected on, so their neighbours' counts and shares take in part of that weight.", "The d shell of La is wide enough to take in part of the neighbours' states, so its weight in the filled states and at the Fermi level can be too high.", "The f shell of La is empty in the free atom, so its count is mixed in from other states, and its weight in the filled states and at the Fermi level depends much on the projection."], "structure": {"cell": {"a": 4.422, "b": 23.893, "c": 4.16}, "sites": [["La", "4c", 0, 0.0676, 0.25], ["La", "4c", 0, 0.311, 0.25], ["Ge", "4c", 0, 0.4638, 0.25], ["P", "4c", 0, 0.188, 0.25]], "relaxed_in": "r²SCAN+rVV10", "starting_structure": "a calculated one from the Alexandria database"}, "values": {"filled_shells": {"La 5d": {"electrons_per_atom": 2.1, "centre_eV": null, "lower_mark_eV": null, "upper_mark_eV": -0.3}, "La 4f": {"electrons_per_atom": 0.1, "centre_eV": -1.94, "lower_mark_eV": -5.4, "upper_mark_eV": -0.6}, "Ge 4s": {"electrons_per_atom": 1.4, "centre_eV": -8.31, "lower_mark_eV": -10.0, "upper_mark_eV": -5.6}, "Ge 4p": {"electrons_per_atom": 2.7, "centre_eV": -2.34, "lower_mark_eV": null, "upper_mark_eV": -1.1}, "P 3p": {"electrons_per_atom": 3.8, "centre_eV": -2.29, "lower_mark_eV": -3.2, "upper_mark_eV": -1.6}}, "states_at_the_fermi_level_per_eV_per_atom": 0.39, "mean_states_per_eV_per_atom_in_ranges_from_the_fermi_level": {"−1.5 to 0 eV": 0.36, "−0.3 to 0 eV": 0.47, "0 to 0.3 eV": 0.44, "0 to 1.5 eV": 0.62}, "shares_at_the_fermi_level_percent": {"La 5d": 76, "Ge 4p": 11, "La 4f": 5, "P 3p": 3, "Ge 4s": 1, "the rest": 5}, "states_at_the_fermi_level_per_eV_per_atom_of_its_element": {"La 5d": 0.6, "La 4f": 0.04, "Ge 4s": 0.008, "Ge 4p": 0.17, "P 3p": 0.043}}, "ground_state": {"method": "r²SCAN+rVV10", "program": "our DFT code", "energy_above_hull_meV_per_atom": 6, "magnetic_order": "none"}, "notes_on_the_results": {"notes": ["Part of La 5d lies far down, among the s bands, which pull its lower mark down to −7.7 eV, and can pull its centre too, which comes out at −2.34 eV, so neither is given as a value.", "Part of Ge 4p lies far down, among the s bands, which pull its lower mark down to −5.2 eV, so that isn't given as a value.", "Within 1.5 eV of the Fermi level the density of states, per eV and atom and averaged over about 0.1 eV, is highest (0.97) at +1.10 eV. Within 1.5 eV of the Fermi level it is lowest (0.11) at −0.80 eV."]}, "run_times": {"this_property": ["Our DFT code, r²SCAN+rVV10 single point with density of states (8 atoms, 576 k-points, 3,600-point k-mesh for the density of states): 53 s on 16 vCPUs (AMD EPYC)."]}}